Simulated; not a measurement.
{"formula": "K2ZnPt2O6", "space_group": "C2/m", "property": "Bader charges", "method": {"name": "r²SCAN, with Bader's analysis of the density", "program": "our DFT code", "known_error": "In our tests on over 100 crystals, our DFT code's and VASP's mean charges of an element differed by 0.01 e in the median, and by about 0.3 e at most, in perchlorates, where our DFT code's match a calculation with all the electrons."}, "notes": ["A Bader charge is not an oxidation state: in a salt it's usually smaller, and in an alloy it also counts how the atoms share the space.", "Our own script averages the atoms' charges, and gives any maximum of the density on a bond between two like atoms of a non-metal or metalloid to those atoms.", "The values leave out spin–orbit coupling.", "The remaining notes are on the crystal's structure and ground state.", "The gap of an oxide of Zn, Cd, In or tetravalent Sn in r²SCAN is often half the real one.", "With spin–orbit coupling a gap in r²SCAN is usually too narrow, so it needn't be nearer the real one than the gap without."], "structure": {"cell": {"a": 5.391, "b": 9.413, "c": 6.248, "beta": 106.1}, "sites": [["K", "4g", 0, 0.1636, 0], ["Zn", "2c", 0, 0, 0.5], ["Pt", "4h", 0, 0.334, 0.5], ["O", "4i", 0.2899, 0, 0.332], ["O", "8j", 0.2248, 0.1726, 0.6673]], "relaxed_in": "r²SCAN", "starting_structure": "a calculated one from the Alexandria database"}, "values": {"mean_charges_e": {"K": 0.86, "Zn": 1.32, "Pt": 1.54, "O": -1.02}, "mean_basin_volumes_Å3": {"K": 18.1, "Zn": 9.2, "Pt": 13.3, "O": 12.9}}, "ground_state": {"method": "r²SCAN", "program": "our DFT code", "energy_above_hull_meV_per_atom": 0, "magnetic_order": "none"}, "notes_on_the_results": {"notes": ["The basins leave out 2% of the cell, where the density is under 0.001 electrons per bohr³."]}, "run_times": {"this_property": ["Our DFT code, r²SCAN single point with Bader charges (11 atoms, 240 k-points): 22 s on 4 vCPUs (Intel Xeon)."]}}